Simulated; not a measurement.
{"stack_from_the_bottom_up": "Mo(110) | about 36 O atoms per nm² | Mo(110)", "subject": "The electrical resistance and the adhesion of a join that holds foreign atoms, such as an etch, a precursor or the air leaves, as at the floor of a via in a chip's wiring.", "series": ["O between two crystals of Mo(110) (what changes is its amount)"], "method": {"structure": "Plane-wave PAW r²SCAN in our DFT code, at 0 K, with a smooth cutoff centred on 540 eV and no spin–orbit coupling. The slab has 105 atoms and 56 Å², with vacuum beyond it and a dipole correction. Its crystals share one plane lattice, at which each bulk was relaxed along the normal. Each lead's outer planes keep that bulk's spacing, and the upper ones move as one block. The rest was relaxed with 14 k-points in the plane and 0.2 eV of Gaussian smearing, with spin. The candidate forms were ranked without spin, and only the lowest few were tried with it.", "search": "The learned potentials PET-MAD-XS and PET-MAD proposed forms, in 2,205 relaxations and short anneals. Those varied each crystal's translation and twin, the foreign atoms' places, and the number of each lead's atoms at its face (by whole formula units), which come from or go to its bulk. The first, independent searches ended 0.00, 0.08, 0.21 and 0.22 J/m² over PET-MAD's lowest, and others went on from their forms, so a lower one may well exist. r²SCAN relaxed 12 forms, and the lowest that kept both leads' crystals whole is given, whose start PET-MAD had put 0.02 J/m² over its own. The faces, their orientation and the repeat were chosen, and the foreign atoms were kept at the join and from forming a gas's molecules, so their loss wasn't tried.", "resistance": "Landauer transmission at zero bias between two semi-infinite perfect crystals, from plane-wave PAW DFT in our DFT code, in r²SCAN, PBEsol and LDA, all on one structure. The junction's potential comes from a slab of 185 atoms, with about 15 Å or more of each crystal, k-points that span 38 Å or more, a Gaussian smearing of 0.1 eV and no search for lower electronic states. Each crystal's potential comes from a bulk run of its own. The plane waves fade out smoothly around 540 eV in r²SCAN, 510 eV in PBEsol and 540 eV in LDA. The conductance per area, G, is averaged over the electrons' energies at 300 K, with the atoms at rest, and is summed over 100 inequivalent k-points in r²SCAN, on a fixed mesh of 14×14. With G₁ and G₂ the perfect crystals' ballistic conductances, the specific resistance is 1/G − (1/G₁ + 1/G₂)/2, a formula that takes the arriving electrons' directions to be randomised. G is both spins' sum, as if they mixed freely in the crystals. 1 fΩ m² is 10⁻¹⁵ Ω m².", "adhesion": "The work of separation is the least that was found for a cut at the join, with the foreign atoms free to take any place on either face, so a fast crack may need more. The leads' atoms only relax after each such move, though that can rebuild a face. None comes from or goes to the bulk on parting, so the faces keep any vacancies of the join. The potentials relaxed 1,111 partings, and r²SCAN their best 6. Those came from two independent searches, whose works differed by 0.26 J/m² (29.5%). They tried other places for the foreign atoms only in cuts that ran among them or within about a plane of the nearest, though then from any depth, and only relaxed the other cuts. Each half keeps the stack's plane lattice, and was shaken and relaxed by r²SCAN, with no other search for reconstructions. The energies are single points with 32 k-points and 0.15 eV of smearing, extrapolated to none, each with a search for lower electronic states, which tries other magnetic orders in r²SCAN only. PBEsol and RPBE use r²SCAN's structures, scaled evenly to their own mean volume of the two leads."}, "checks_and_errors": {"resistance": "This method missed its lab check. On sharp joins of 27 pairs of elemental metals, the main method differed from the resistances measured in cold, mostly sputtered multilayers by a factor of 1.8 on average, with 16 too high, and several off by over threefold. A magnet counted by a quarter of the sum of its two spins' resistances. Without the 4 pairs that mix most in those samples the mean factor was 1.6. Where two pairs' measurements differ by over 75%, it ordered them rightly 83% of the time. Through a layer of h-BN it was many orders of magnitude under the one measurement, whose transferred sheet may not have been in clean contact. We found no usable measurement for a conducting liner, a residue or a compound's join. As a second code, SIESTA with TBtrans repeated 88 of our smaller junctions in PBEsol, on the same structures and by the same formula. Of those, 53 had a liner or residue, and 81 were drawn at random. It gave no result on 2 more. It hadn't finished 2 more. Our DFT code's whole resistance differed from SIESTA's by a median 1.9%, and by at most 17%.", "adhesion": "Works of adhesion missed our lab check, on 12 similar pairs, nearly all with Cu. Clean cells at 0 K differed from the measurements, most of which were made hot, by 99% of their size on average (10 too high).", "our_tests_of_these_stacks": "In 12 stacks, longer leads with refined k-points moved the resistance by under 4%, but by 9% through graphene. In eight, denser k-points moved the work by under 1%. The structure is far less sure. Nearly tied forms have differed twofold in resistance. In ten such joins a repeat of 1.6 to 2 times the area, with nearly the same amount, changed the resistance by a median 11% and by up to 33%. It changed the work by a median 11% and by up to 43%, except that the weakest join's doubled. Those changes include any misses of the searches. In 12 drawn at random, a search of twice the effort from another seed ended over 0.01 J/m² lower twice and higher twice, by up to 0.09 J/m² (about 4% of a typical work). ", "limits": "A join with foreign atoms is in the lowest form that was found with the conductors' faces free to rearrange, and not as a process would leave it. Leads of one conductor are aligned or twinned, so their clean join has no ordinary grain boundary and little or no resistance, whereas two conductors' has its own. The repeat is too small for wide islands. Semilocal functionals can make an oxide or a halide conduct too well."}, "layers_in_r²SCAN": {"lower Mo": {"crystal": "bcc", "surface_cells": 8, "principal_strains_in_the_plane_percent": [0.0, 0.0], "strain_along_the_normal_percent": 0.0}, "O": {"atoms": {"O": 20}, "atoms_per_nm2": 35.6, "range_of_their_heights_A": 5.1}, "upper Mo": {"crystal": "bcc", "surface_cells": 8, "principal_strains_in_the_plane_percent": [0.0, 0.0], "strain_along_the_normal_percent": 0.0, "least_angle_between_its_closest_rows_and_those_of_the_crystal_below_deg": 0}, "the_conductor's_atoms_at_the_join_beyond_two_perfect_faces": 5}, "resistance": {"by_method": {"r²SCAN": {"specific_resistance_fOhm_m2": 16.4, "conductance_per_fOhm_m2": 0.05791, "perfect_crystal's_ballistic_conductance_per_fOhm_m2": 1.16, "percent_of_channels_reflected": 95.0, "specific_resistance_by_spin_fOhm_m2": {"up": 24.2, "down": 47.8}, "change_in_the_resistance_on_every_other_k_point_percent": -1.1}, "PBEsol": {"specific_resistance_fOhm_m2": 8.54, "conductance_per_fOhm_m2": 0.1066, "perfect_crystal's_ballistic_conductance_per_fOhm_m2": 1.19, "percent_of_channels_reflected": 91.1, "specific_resistance_by_spin_fOhm_m2": {"up": 17.4, "down": 16.7}, "change_in_the_resistance_on_every_other_k_point_percent": 1.4}, "LDA": {"specific_resistance_fOhm_m2": 7.11, "conductance_per_fOhm_m2": 0.1259, "perfect_crystal's_ballistic_conductance_per_fOhm_m2": 1.21, "percent_of_channels_reflected": 89.6, "specific_resistance_by_spin_fOhm_m2": {"up": 15.0, "down": 13.6}, "change_in_the_resistance_on_every_other_k_point_percent": 1.0}}, "range_across_methods_as_percent_of_their_mean": 86.9, "what_it_adds_to_a_via_of_10_by_10_nm_in_r²SCAN_ohm": 164, "spin": "r²SCAN's resistance is with spin, and with moments of up to 1.7 μB at or near the join. Without spin the same structure has 6.14 fΩ m² (63% less). PBEsol and LDA kept moments too, so the value without spin needn't be the truer one.", "r²SCAN_without_spin": {"specific_resistance_fOhm_m2": 6.14, "conductance_per_fOhm_m2": 0.1427, "perfect_crystal's_ballistic_conductance_per_fOhm_m2": 1.16, "percent_of_channels_reflected": 87.7, "change_in_the_resistance_on_every_other_k_point_percent": 4.1}}, "adhesion": {"the weakest cut": {"work_of_separation_J_m2": {"r²SCAN": 0.89, "PBEsol": 0.66, "RPBE": 0.17}, "O_atoms_on_each_half": {"lower": 12, "upper": 8}, "outer_layers_of_each_relaxed_half_ending_at_its_face": {"lower": "4 Mo / 6 O (over 0.7 Å) / 1 Mo / 1 O", "upper": "8 Mo / 8 Mo / 8 O"}, "work_functions_of_the_parted_faces_in_r²SCAN_eV": {"lower half": 5.79, "upper half": 6.71}}}, "other_low_forms": [{"r²SCAN_energy_over_the_given_form_J_m2": 0.009, "r²SCAN_specific_resistance_fOhm_m2": 19.5}, {"r²SCAN_energy_over_the_given_form_J_m2": 0.075, "r²SCAN_specific_resistance_fOhm_m2": 17.0}], "bonds_and_charges_in_r²SCAN": {"O": {"its_atoms": {"O": {"atoms": 20, "mean_bader_charge_e": -1.09, "mean_hirshfeld_moment_muB": 0.01}}, "their_neighbours": {"O-O": {"shortest_A": 2.54}, "O-Mo": {"shortest_A": 1.71, "within_2.53_A": {"for_each_atom": 3.4, "mean_A": 2.07}}}, "the_leads'_atoms_within_its_range_of_heights": {"Mo": {"atoms": 5, "mean_bader_charge_e": 1.94, "mean_hirshfeld_moment_muB": 0.27}}, "the_leads'_atoms_that_it_touches_beyond_that_range": {"Mo": {"atoms": 16, "mean_bader_charge_e": 0.73, "mean_hirshfeld_moment_muB": 0.0}}}, "the leads' deeper relaxed planes": {"lower Mo": {"Mo": {"atoms": 16, "mean_bader_charge_e": 0.03, "mean_hirshfeld_moment_muB": 0.0}}, "upper Mo": {"Mo": {"atoms": 16, "mean_bader_charge_e": 0.03, "mean_hirshfeld_moment_muB": 0.0}}}, "net_bader_charge_e_per_nm2": {"O": -39.0}}, "notes": ["From the bottom up, the repeat's layers of atoms around the O are 8 Mo / 8 Mo / 6 O / 3 Mo / 6 O / 2 Mo / 8 O / 8 Mo / 8 Mo, with 2.2, 1.2, 1.2, 1.1, 1.0, 1.6, 1.3 and 2.2 Å between their mean heights. The plane there that the fewest bonds between the leads' atoms cross has 1% as many as in the lower crystal, counting a bond as fading from 2.81 to 3.14 Å.", "On parting, 1 Mo of the leads moved by over 1 Å (up to 2.7), and the work includes whatever that rebuilding gains.", "In LDA: some or all of the moments that the run started with faded.", "The largest moment between the leads is 1.7 μB in r²SCAN, 1.2 μB in PBEsol and 0.8 μB in LDA.", "r²SCAN found moments of up to 1.7 μB in the stack, counting the slab's far faces.", "PBEsol found moments of up to 1.1 μB in the stack, counting the slab's far faces.", "RPBE found moments of up to 1.5 μB in the stack, counting the slab's far faces."], "structure": {"about": "The relaxed slab. Its first 16 atoms and its next 16 are perfect crystal, which the lower and the upper lead continue.", "cell_A": [[7.7178, 0.0, 0.0], [2.5726, 7.2764, 0.0], [0.0, 0.0, 39.0]], "atoms_A": [["Mo", 5.145, 3.638, 8.728], ["Mo", 5.145, 6.367, 8.728], ["Mo", 2.573, 1.819, 8.728], ["Mo", 2.573, 4.548, 8.728], ["Mo", 0.0, 0.0, 8.728], ["Mo", 7.718, 2.729, 8.728], ["Mo", 7.718, 5.457, 8.728], ["Mo", 5.145, 0.91, 8.728], ["Mo", 6.432, 4.548, 6.5], ["Mo", 3.859, 0.0, 6.5], ["Mo", 3.859, 2.729, 6.5], ["Mo", 3.859, 5.457, 6.5], ["Mo", 1.286, 0.91, 6.5], ["Mo", 1.286, 3.638, 6.5], ["Mo", 9.004, 6.367, 6.5], ["Mo", 6.432, 1.819, 6.5], ["Mo", 3.838, 6.069, 29.561], ["Mo", 3.838, 3.341, 29.561], ["Mo", 3.838, 0.612, 29.561], ["Mo", 6.41, 5.16, 29.561], ["Mo", 6.41, 2.431, 29.561], ["Mo", 8.983, 6.979, 29.561], ["Mo", 8.983, 4.25, 29.561], ["Mo", 1.265, 1.521, 29.561], ["Mo", 5.124, 6.979, 31.789], ["Mo", 5.124, 4.25, 31.789], ["Mo", 5.124, 1.521, 31.789], ["Mo", 7.696, 6.069, 31.789], ["Mo", 7.696, 3.341, 31.789], ["Mo", 7.696, 0.612, 31.789], ["Mo", 2.551, 5.16, 31.789], ["Mo", 2.551, 2.431, 31.789], ["Mo", 1.309, 0.839, 15.439], ["Mo", 1.293, 3.628, 15.467], ["Mo", 9.103, 6.31, 15.401], ["Mo", 6.434, 1.774, 15.389], ["Mo", 6.446, 4.478, 15.384], ["Mo", 6.524, 7.12, 15.605], ["Mo", 3.853, 2.643, 15.359], ["Mo", 4.044, 5.348, 15.473], ["Mo", 2.594, 1.795, 13.229], ["Mo", 2.591, 4.53, 13.167], ["Mo", 2.593, 7.251, 13.199], ["Mo", 7.724, 2.7, 13.153], ["Mo", 7.723, 5.438, 13.201], ["Mo", 5.151, 0.881, 13.186], ["Mo", 5.162, 3.62, 13.175], ["Mo", 5.151, 6.355, 13.21], ["Mo", 3.862, 2.728, 10.944], ["Mo", 3.863, 5.455, 10.956], ["Mo", 1.285, 0.898, 10.942], ["Mo", 1.294, 3.631, 10.956], ["Mo", 8.998, 6.366, 10.946], ["Mo", 6.438, 1.815, 10.95], ["Mo", 6.425, 4.555, 10.951], ["Mo", 3.856, 0.006, 10.967], ["Mo", 7.818, 3.227, 22.927], ["Mo", 7.761, 0.463, 22.83], ["Mo", 2.644, 5.019, 22.935], ["Mo", 2.619, 2.292, 22.848], ["Mo", 5.18, 6.861, 22.814], ["Mo", 5.229, 4.143, 22.828], ["Mo", 5.184, 1.396, 22.85], ["Mo", 7.777, 5.954, 22.823], ["Mo", 9.0, 4.225, 25.128], ["Mo", 1.286, 1.483, 25.1], ["Mo", 3.867, 6.04, 25.101], ["Mo", 3.862, 3.306, 25.098], ["Mo", 3.863, 0.581, 25.075], ["Mo", 6.427, 5.134, 25.086], ["Mo", 6.434, 2.398, 25.089], ["Mo", 9.005, 6.952, 25.088], ["Mo", 2.551, 5.162, 27.343], ["Mo", 2.554, 2.426, 27.335], ["Mo", 5.125, 6.975, 27.342], ["Mo", 5.123, 4.244, 27.34], ["Mo", 5.124, 1.518, 27.337], ["Mo", 7.694, 6.072, 27.343], ["Mo", 7.692, 3.341, 27.341], ["Mo", 7.699, 0.614, 27.336], ["O", 2.356, 4.995, 16.665], ["Mo", 5.597, 0.001, 17.915], ["O", 7.334, 3.155, 16.677], ["O", 3.529, 3.761, 21.569], ["Mo", 2.671, 4.914, 20.067], ["O", 6.8, 4.341, 19.102], ["O", 8.735, 4.667, 21.555], ["O", 4.188, 5.119, 18.952], ["O", 3.544, 1.011, 21.665], ["O", 6.238, 2.903, 21.523], ["O", 3.457, 6.38, 21.53], ["O", 6.773, 1.482, 19.087], ["O", 0.879, 1.955, 21.501], ["O", 4.821, 1.477, 16.727], ["Mo", 5.798, 5.719, 18.103], ["O", 7.284, 0.448, 16.694], ["O", 1.467, 3.457, 19.177], ["O", 9.167, 6.032, 18.99], ["Mo", 8.288, 4.689, 17.715], ["O", 6.134, 5.56, 21.659], ["O", 4.761, 6.865, 16.769], ["O", 6.107, 0.103, 21.663], ["Mo", 7.506, 2.755, 19.966], ["O", 6.534, 7.24, 18.898], ["O", 2.249, 2.276, 16.565]]}, "run_times": ["r²SCAN relaxation of a bulk crystal, in our DFT code (1 atoms): 4 s on 8 vCPUs (AMD EPYC).", "r²SCAN relaxation of the bulk crystals on their common plane lattice, in our DFT code (1 atoms): 11 s on 8 vCPUs (AMD EPYC).", "search for the stack's forms with the learned potentials PET-MAD-XS and PET-MAD, 7 runs (104 to 106 atoms): 978 to 4,294 s each on 16 vCPUs (AMD EPYC, Intel Xeon).", "r²SCAN relaxation of the stack, in our DFT code, 15 runs (104 to 107 atoms): 32 to 109 s each on one H200.", "r²SCAN single point of a strained bulk crystal, in our DFT code (1 atoms): 11 s on 8 vCPUs (AMD EPYC).", "r²SCAN single point, in our DFT code, 8 runs (48 to 105 atoms): 35 to 122 s each on one H200.", "search for the weakest cut with the learned potentials PET-MAD-XS and PET-MAD, 2 runs (105 atoms): 546 to 738 s each on 16 vCPUs (AMD EPYC).", "r²SCAN relaxation of one of the parted halves, in our DFT code, 12 runs (44 to 61 atoms): 10 to 19 s each on one H200.", "PBEsol relaxation of a bulk crystal, in our DFT code (1 atoms): 7 s on 8 vCPUs (AMD EPYC).", "PBEsol single point, in our DFT code, 3 runs (48 to 105 atoms): 17 to 22 s each on one H200.", "RPBE relaxation of a bulk crystal, in our DFT code (1 atoms): 6 s on 8 vCPUs (AMD EPYC).", "RPBE single point, in our DFT code, 3 runs (48 to 105 atoms): 17 to 26 s each on one H200.", "r²SCAN transmission in our DFT code, 4 runs (185 atoms): 190 to 603 s each on one H200.", "PBEsol transmission in our DFT code (185 atoms): 209 s on one H200.", "LDA transmission in our DFT code (185 atoms): 187 s on one H200.", "r²SCAN transmission in our DFT code (185 atoms): 104 s on one H100."]}